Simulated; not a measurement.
{"formula": "BaGa2O4", "space_group": "Cmc2_1", "property": "Seebeck coefficient against doping and temperature", "of": {"carriers": "holes"}, "method": {"name": "Boltzmann equation at a constant relaxation time, on HSE06's bands with spin–orbit coupling, as our own script fitted them to its levels and r²SCAN's", "program": "The DFT code and BoltzTraP2 26.3.1", "known_error": "In our only tests with gaps over 1 eV in r²SCAN, on three oxides and TiCoSb, whose gaps reach 2.2 eV, it fell short of all 14 measured coefficients, typically by a third. Our checks add no k-points between the lines that a note describes, so a value can occasionally be off by several times what they show, above all where many bands cross near an edge, as in a supercell."}, "notes": ["Each mass is that of one parabolic band with as many holes and the same conductivity or Seebeck coefficient.", "The values without an axis are for grains of all orientations side by side.", "While one sign of carrier conducts, the coefficient depends on how the relaxation time changes with energy, and not on its length. The second set of values has scattering in proportion to the density of states, which in doped crystals missed measurements by more, nearly always falling short, and sometimes had the wrong sign.", "Doping only moves the Fermi level in the static crystal's bands, which is crude at 10²¹ per cm³. Phonon drag and polarons are left out, and whether the crystal can be so doped or so heated isn't calculated.", "The remaining notes are on the crystal's structure and ground state.", "The gap in r²SCAN is typically 20 to 30% too narrow, by our tests."], "caution": "Some of these results are doubtful; see the notes after them.", "structure": {"cell": {"a": 8.51, "b": 18.835, "c": 5.337}, "sites": [["Ba", "4a", 0, 0.1195, 0], ["Ba", "4a", 0, 0.37, 0.4643], ["Ga", "8b", 0.2042, 0.2102, 0.4728], ["Ga", "8b", 0.216, 0.0442, 0.4935], ["O", "4a", 0, 0.0525, 0.4845], ["O", "4a", 0, 0.2205, 0.3655], ["O", "8b", 0.2101, 0.3732, 0.8515], ["O", "8b", 0.2116, 0.2107, 0.818], ["O", "8b", 0.2243, 0.4635, 0.324]], "relaxed_in": "r²SCAN", "starting_structure": "a guess, made by putting other elements into another crystal's structure, and relaxing or resizing it with learned potentials"}, "values": {"net_doping_per_cm3": [1e+18, 1e+19, 1e+20, 1e+21], "seebeck_coefficient_microvolt_per_K": {"300 K": [790, 591, 393, 198], "600 K": [841, 642, 444, 245], "900 K": [875, 677, 478, 280]}, "seebeck_coefficient_with_scattering_by_density_of_states_microvolt_per_K": {"300 K": [734, 536, 342, 171], "600 K": [835, 636, 438, 245], "900 K": [870, 672, 474, 276]}, "seebeck_coefficient_by_axis_microvolt_per_K": {"a": {"300 K": [817, 618, 420, 221], "600 K": [845, 646, 448, 246], "900 K": [869, 671, 472, 273]}, "b": {"300 K": [772, 574, 376, 182], "600 K": [832, 634, 435, 238], "900 K": [877, 679, 481, 284]}, "c": {"300 K": [775, 576, 378, 183], "600 K": [840, 642, 444, 247], "900 K": [880, 682, 484, 286]}}, "conductivity_over_relaxation_time_1e18_per_ohm_m_s": {"300 K": [0.0015, 0.015, 0.15, 1.4], "600 K": [0.0011, 0.011, 0.11, 1.0], "900 K": [0.00088, 0.0088, 0.087, 0.85]}, "conductivity_over_relaxation_time_by_axis_1e18_per_ohm_m_s": {"a": {"300 K": [0.0017, 0.017, 0.17, 1.7], "600 K": [0.0013, 0.013, 0.13, 1.3], "900 K": [0.0011, 0.011, 0.11, 1.1]}, "b": {"300 K": [0.00099, 0.0099, 0.097, 0.86], "600 K": [0.00063, 0.0063, 0.063, 0.59], "900 K": [0.00051, 0.0051, 0.051, 0.49]}, "c": {"300 K": [0.0019, 0.019, 0.18, 1.6], "600 K": [0.0013, 0.013, 0.12, 1.2], "900 K": [0.001, 0.01, 0.1, 1.0]}}, "fermi_level_below_the_valence_band_top_eV": {"300 K": [-0.18, -0.12, -0.06, 0.01], "600 K": [-0.41, -0.29, -0.17, -0.05], "900 K": [-0.66, -0.48, -0.3, -0.11]}, "conductivity_mass_in_electron_masses": {"300 K": [19, 19, 19, 20], "600 K": [26, 26, 26, 27], "900 K": [32, 32, 32, 33]}, "seebeck_mass_in_electron_masses": {"300 K": [9.9, 9.9, 9.9, 9.4], "600 K": [7.3, 7.3, 7.3, 7.0], "900 K": [6.4, 6.4, 6.4, 6.2]}, "highest_power_factor_over_relaxation_time_1e10_W_per_m_K2_s": {"300 K": 5.4, "600 K": 6.2, "900 K": 6.6}, "doping_at_that_power_factor_per_cm3": {"300 K": 1e+21, "600 K": 1e+21, "900 K": 1e+21}, "seebeck_coefficient_at_that_power_factor_microvolt_per_K": {"300 K": 198, "600 K": 245, "900 K": 280}, "gap_of_these_bands_eV": 4.91}, "ground_state": {"method": "r²SCAN", "program": "dft", "energy_above_hull_meV_per_atom": 0, "magnetic_order": "none"}, "notes_on_the_results": {"notes": ["The holes are so heavy that they may hop rather than move in bands, which the calculation assumes.", "The bands are r²SCAN's, corrected by a fit to HSE06's own levels at 36 k-points. Near the edges the fit misses a point that is left out of it by about 2 meV, on average.", "The bands have a gap of 4.91 eV, against a gap of 3.84 eV in r²SCAN with spin–orbit coupling.", "Within 0.3 eV of their top, the valence bands have maxima at Γ (one valley), at Γ (one valley, 0.03 eV lower), at the zone-boundary point k = (0.5, 0.5, 0.5) (one valley, 0.05 eV lower), at a point near k = (0, 1, 0.14) (2 valleys, in one spin–orbit branch, 0.10 eV lower) and further off at other points. Here k is in the reciprocal axes of the conventional cell. Valleys with a barrier of under 15 meV between them count as one. Where the coupling parts the spins, a valley that is named for a point may lie beside it. Where two bands cross, the interpolation can make the crossing look like a valley.", "The sums count the calculated bands' states within 1.2 eV of the band edges, with BoltzTraP2's limit on the Fermi function's argument (fd._FD_XMAX) set to 60. For the second set, our script finds the mean squared velocity at each energy in bins of 0.005 meV, on up to eight randomly shifted k-meshes.", "BoltzTraP2 interpolated the bands from 362 k-points that symmetry leaves distinct, and misses further points near the edges by about 1 meV. The crystal's lattice planes lie up to 9.4 Å apart, so each k-point near a band edge was put on a line of 16 across the zone, at right angles to those planes. As a check, the sums were repeated with lines of half as many, and with a Fourier series that is smoother from one line to the next, each time with other random shifts. That changes the given tables of Seebeck coefficients and conductivities by 3% or less, with a coefficient's size taken as at least 86 μV/K and at most 500.", "The highest power factor is sought among the dopings of 10¹⁷ to 10²¹ per cm³ that give the coefficient the carriers' own sign, and leave the Fermi level within 0.5 eV of the gap. At 300, 600 and 900 K it is still rising at one of those limits."]}, "run_times": {"this_property": ["r²SCAN+SOC single point with band energies, 4 runs (28 atoms, 24 k-points): from 25 s (bands at 6 k-points) to 1.8 min (bands at 61 k-points) on 16 vCPUs (AMD EPYC), summing to 4.2 min.", "Gaussian-process model of a hybrid's correction to the bands, 3 runs: 1 to 2 s each on 4 vCPUs (AMD EPYC), summing to 4 s.", "HSE06+SOC single point with band energies, 5 runs (28 atoms, 12 k-points, bands at 6 k-points, light settings): 2.8 to 3.6 min each on 32 vCPUs (AMD EPYC), summing to 16 min.", "r²SCAN+SOC single point with band energies, 5 runs (28 atoms, 24 k-points): from 1.7 min (bands at 57 k-points) to 4.0 min (bands at 56 k-points) on 16 vCPUs (Intel Xeon), summing to 14 min.", "BoltzTraP2, band interpolation and Boltzmann transport, 3 runs (28 atoms, 48 bands): from 40 s (196 irreducible k-points) to 59 s (362 irreducible k-points) on 4 vCPUs (AMD EPYC), summing to 2.5 min.", "BoltzTraP2, band interpolation and search for valleys (28 atoms, 48 bands, 86 irreducible k-points): 3 s on 4 vCPUs (AMD EPYC).", "Together these used 14 vCPU-hours."]}}